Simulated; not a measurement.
{"formula": "YAgW2O8", "space_group": "C2/m", "property": "quasiparticle band gap", "method": {"name": "G₀W₀ from r²SCAN with the DFT code's correction for the incomplete basis, without phonons or spin–orbit coupling, but for the values that name the coupling", "program": "The DFT code, with the basis correction from", "known_error": "In our tests on 29 compounds of Ag, G₀W₀ from r²SCAN with the basis correction and the self-energy's diagonal alone missed 16 measured band gaps by 0.2 eV on average (by 7% in the median) and by 0.4 at worst, and was too wide in 4 and too narrow in 12. It lay from 0.27 eV below to 0.70 eV above the 13 measured optical gaps, which excitons can lower, and differed from them by 9% in the median. Spin–orbit coupling was included in those tests."}, "notes": ["For the gap with spin–orbit coupling, each band edge is moved as the coupling moves it in r²SCAN.", "Excitons absorb light below this gap: by some tens of meV in a covalent semiconductor, by up to several tenths of an eV in an oxide, and by 1 to 4 eV where molecular ions or separate groups, such as NO₂⁻ or VO₄³⁻, hold them.", "Coordinates of k are in the reciprocal axes of the conventional cell."], "caution": "The crystal's structure or ground state is in some doubt; see the notes after the results.", "structure": {"cell": {"a": 9.884, "b": 10.733, "c": 7.217, "beta": 127.24}, "sites": [["Ag", "4i", 0.1841, 0, 0.5166], ["Y", "4g", 0, 0.1941, 0], ["W", "4h", 0, 0.3334, 0.5], ["W", "4i", 0.2933, 0, 0.0301], ["O", "4i", 0.0596, 0, 0.8672], ["O", "4i", 0.4782, 0, 0.662], ["O", "8j", 0.0485, 0.2337, 0.3524], ["O", "8j", 0.1713, 0.3705, 0.0891], ["O", "8j", 0.2254, 0.3754, 0.7538]], "relaxed_in": "r²SCAN", "starting_structure": "a calculated one from the Materials Cloud three-dimensional crystals database, as copied in the data set Massive Atomic Diversity"}, "values": {"band_gap_eV": 5.18, "gap_type": "indirect", "valence_top_at": "Γ", "conduction_bottom_at": "zone-boundary point k = (0, 0, 0.5)", "least_direct_gap_eV": 5.26, "least_direct_gap_at": "near k = (0, 0.4, 0)", "numerical_error_eV": 0.25, "quasiparticle_weight_at_valence_top": 0.76, "quasiparticle_weight_at_conduction_bottom": 0.81, "gap_between_the_same_states_in_r²SCAN_eV": 3.33, "gap_between_the_same_states_with_bare_exchange_eV": 13.7, "band_gap_with_spin_orbit_eV": 5.1, "least_direct_gap_with_spin_orbit_eV": 5.17}, "ground_state": {"method": "r²SCAN", "program": "dft", "energy_above_hull_meV_per_atom": 0, "band_gap_eV": 3.33, "band_gap_with_spin_orbit_eV": 3.23, "magnetic_order": "none"}, "notes_on_the_results": {"notes": ["On 16 k-points, with the screening and the empty bands cut off at 100 eV, G₀W₀'s gap is an unconverged 4.76 eV between the final edge states. Extrapolating the mesh, from 8 and 16 points, changes that by 0.00 eV. The DFT code's own correction for the incomplete basis, taken from two further runs on that finer mesh, one without it and one with it and with the program's own choice of bands and screening cutoff, changes it by +0.42 eV. The numerical error is about ±0.25 eV, mostly from the basis. The basis's share of that error isn't measured for this crystal, but is taken as 40% of the correction, and at least 0.25 eV.", "The compact d levels of Ag converge very slowly with the basis in GW, so where they form a band edge, the gap rests on the DFT code's correction for that basis, and may be off by a few tenths of an eV.", "As is usual, this G₀W₀ takes only the self-energy's diagonal, and linearises the quasiparticle equation. The weights Z are from the runs without the basis correction.", "The DFT code gives the quasiparticle levels and their correction for the basis, and our own scripts extrapolate them in k-points and interpolate them onto a denser mesh of k-points.", "The remaining notes are on the crystal's structure and ground state.", "Learned potentials relaxed some other structures of this formula and put them higher, and DFT didn't calculate them, so one may still be lower."]}, "run_times": {"this_property": ["G₀W₀@r²SCAN quasiparticle energies with their ground state (24 atoms, 2×2×2 k-mesh, 798 bands, 100 eV screening cutoff): 44 s on 4 vCPUs (AMD EPYC).", "G₀W₀@r²SCAN quasiparticle energies with their ground state (24 atoms, 16 k-points, 798 bands, 100 eV screening cutoff): 28 s on 16 vCPUs (AMD EPYC).", "r²SCAN single point with band energies, 2 runs (24 atoms, 36 k-points): 8 s (bands at 1 k-point) and 12 s (bands at 4 k-points) on 4 vCPUs (AMD EPYC).", "G₀W₀@r²SCAN quasiparticle energies without the basis correction, with their ground state (24 atoms, 16 k-points, 798 bands, 100 eV screening cutoff): 4.7 min on 4 vCPUs (Intel Xeon).", "G₀W₀@r²SCAN quasiparticle energies with the basis correction, with their ground state (24 atoms, 16 k-points, 567 bands, 101 eV screening cutoff): 4.8 min on 4 vCPUs (Intel Xeon).", "r²SCAN+SOC single point with band energies (24 atoms, 36 k-points, with a search for the band edges over many further k-points): 27 s on 16 vCPUs (AMD EPYC).", "Together these used 57 vCPU-minutes."]}}